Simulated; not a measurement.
{"formula": "MnAl2O4", "space_group": "Fd-3m", "property": "lattice thermal conductivity", "of": {"temperature_K": 600}, "method": {"name": "the phonons' Boltzmann equation with three-phonon, four-phonon and isotope scattering but none by spins, and wave-like tunnelling between branches, on forces from r²SCAN+U", "program": "The DFT code, phono3py 4.13 and FourPhonon 1.3, with our own scripts for the force constants", "known_error": "In our test of r²SCAN near 300 K on 44 crystals that are bonded in three dimensions, it lay typically 13% above single crystals' measured values and 50% above polycrystals', and one in ten was off by a factor of 2. None of those was a metal or a magnet, or held hydrogen."}, "notes": ["The crystal is taken as perfectly ordered, and any mixing of its elements on one kind of site, as in a solid solution, would usually lower the conductivity, and greatly if their masses differ widely.", "The conductivity is a mean over directions, for the perfect lattice as it is at 0 K, whether or not that survives to this temperature.", "The force constants were fitted to the forces in 44 randomly displaced supercells, with Born charges found by perturbation theory with PBEsol+U, on the crystal as relaxed in that, with a U of 3.9 eV on Mn.", "The forces are those of the antiferromagnetic state that was calculated, at 0 K. Heat that the spins carry is left out, and so is their scattering of phonons. That scattering would lower the lattice's part, above all where the spins are disordered. In our test at 300 K, MnF₂, MnO and MnTe, and NiO and Fe₂O₃ with a U, came out at 0.7 to 1.4 times their measured conductivities, but Cr₂O₃ at 3.4 times.", "The strongest bonds set the cubic forces' share, which says little of a loosely held atom.", "The carriers' medians are weighted by the heat that each mode carries, and that of the free path needn't be the product of the other two. These medians follow whichever modes still carry the heat, so more scattering can raise them.", "Branches are counted from the lowest at each wavevector.", "The phonons' mesh has 729 wavevectors, and a listed mode's share of the heat is that of all its equivalent wavevectors together. The modes nearest Γ also stand for the longer waves that the mesh misses, so their shares, and those of the lowest frequencies, depend on the mesh.", "Tunnelling between branches is in the conductivity, and is left out of the shares of the heat and of the medians.", "The grains' walls are taken to scatter every phonon.", "The heat capacity and the diffusivity too are the vibrations' alone.", "Wavevectors q are in the reciprocal axes of the conventional cell.", "The remaining notes are on the crystal's structure and ground state.", "In our tests on oxides of divalent Mn or Ni, the gap in r²SCAN with a U was mostly too narrow, by up to 1.8 eV.", "r²SCAN+U can choose the wrong magnetic order, or give one to a crystal that really has none."], "values": {"conductivity_W_per_m_K": 8.4, "isotopically_pure_conductivity_W_per_m_K": 8.4, "conductivity_in_100_nm_grains_W_per_m_K": 6.5, "frequency_below_which_heat_is_carried_in_100_nm_grains_cm-1": {"50%": 123, "90%": 417}, "percent_of_heat_by_the_lowest_three_branches_in_100_nm_grains": 68, "lattice_thermal_diffusivity_mm2_per_s": 2.2, "isochoric_heat_capacity_MJ_per_m3_K": 3.78, "heat_carriers": {"median_free_path_nm": 20, "median_speed_km_per_s": 4.1, "median_lifetime_ps": 4.5, "percent_of_heat_capacity_that_carries_half_the_heat": 0.91}, "frequency_below_which_heat_is_carried_cm-1": {"50%": 108, "90%": 342}, "percent_of_heat_by_frequency_cm-1": {"0 to 50": 15, "50 to 100": 30, "100 to 150": 29, "150 to 200": 5, "200 to 250": 2, "250 to 300": 6, "300 to 350": 5, "350 to 400": 1, "400 to 450": 2, "450 to 500": 2, "over 500": 4}, "percent_of_heat_by_branch": {"1": 24, "2": 29, "3": 24, "4": 1, "5": 1, "6": 1, "7 to 42": 21}, "modes_that_carry_the_most_heat": [{"branch": 3, "at": "q = (1/9, 1/9, 1/9)", "equivalent_wavevectors": 8, "frequency_cm-1": 71, "speed_km_per_s": 8.9, "lifetime_ps": 13, "percent_of_heat": 8.0}, {"branch": 3, "at": "q = (2/9, 0, 0)", "equivalent_wavevectors": 6, "frequency_cm-1": 73, "speed_km_per_s": 7.9, "lifetime_ps": 11, "percent_of_heat": 4.0}, {"branch": 3, "at": "q = (1/3, 1/9, 1/9)", "equivalent_wavevectors": 24, "frequency_cm-1": 124, "speed_km_per_s": 7.4, "lifetime_ps": 4.3, "percent_of_heat": 4.0}, {"branch": 1, "at": "q = (1/9, 1/9, 1/9)", "equivalent_wavevectors": 8, "frequency_cm-1": 33, "speed_km_per_s": 4.1, "lifetime_ps": 30, "percent_of_heat": 3.9}, {"branch": 2, "at": "q = (1/9, 1/9, 1/9)", "equivalent_wavevectors": 8, "frequency_cm-1": 33, "speed_km_per_s": 4.1, "lifetime_ps": 30, "percent_of_heat": 3.9}, {"branch": 3, "at": "q = (2/9, 2/9, 0)", "equivalent_wavevectors": 12, "frequency_cm-1": 108, "speed_km_per_s": 7.6, "lifetime_ps": 5.8, "percent_of_heat": 3.0}, {"branch": 1, "at": "q = (1/3, 1/9, 1/9)", "equivalent_wavevectors": 24, "frequency_cm-1": 67, "speed_km_per_s": 4.8, "lifetime_ps": 7.3, "percent_of_heat": 2.9}, {"branch": 1, "at": "q = (2/9, 0, 0)", "equivalent_wavevectors": 6, "frequency_cm-1": 46, "speed_km_per_s": 4.9, "lifetime_ps": 21, "percent_of_heat": 2.8}], "heat_capacity_weighted_anharmonic_linewidth_percent_of_frequency": 2.7, "cubic_forces_at_classical_thermal_displacements_percent_of_harmonic": 18, "four_phonon_percent_of_heat_carrying_phonons_scattering": 6, "tunnelling_percent_of_conductivity": 11}, "structure": {"origin_choice": 2, "cell": {"a": 8.209}, "sites": [["Mn", "8a", 0.125, 0.125, 0.125], ["Al", "16d", 0.5, 0.5, 0.5], ["O", "32e", 0.2665, 0.2665, 0.2665]], "relaxed_in": "r²SCAN+U (U = 1.7 eV on Mn)", "starting_structure": "a calculated one from the Materials Project"}, "ground_state": {"method": "r²SCAN+U", "program": "dft", "energy_above_hull_meV_per_atom": 0, "magnetic_order": "antiferromagnetic"}, "notes_on_the_results": {"notes": ["The conductivity would be 6% higher without four-phonon scattering, and unchanged in the relaxation-time approximation.", "Our own correction for the longest sound waves, which phono3py's mesh samples poorly, gives 11% of the conductivity.", "Tunnelling isn't calculated again for the mean values without four-phonon scattering, with one isotope of each element and in grains, but is held at 0.92 W/(m K).", "By the fitted force constants, the lowest optical mode at Γ is 201 cm⁻¹, with 91% of its kinetic energy on Mn; and the lowest mode of the waves that double the cell, at L, is 109 cm⁻¹, moving the atoms mostly across the wavevector, with 38% of its kinetic energy on Mn, 33% on O and 29% on Al.", "A separate calculation of its harmonic spectrum, by frozen waves, found no imaginary mode at its own wavevectors."]}, "run_times": {"this_property": ["Drawing of randomly displaced supercells: 2 s on 4 vCPUs (Intel Xeon).", "r²SCAN+U single point, 48 runs (spin-polarised): from 9 s (42 atoms, 9 k-points) to 34 s (70 atoms, 12 k-points) on 16 vCPUs (AMD EPYC), summing to 15 min.", "PBEsol+U single point, 2 runs (14 atoms, spin-polarised): 8 s (4×4×4 k-mesh) and 10 s (7×7×7 k-mesh) on 4 vCPUs (AMD EPYC).", "PBEsol+U relaxation (14 atoms, 4×4×4 k-mesh, spin-polarised, 5 steps): 12 s on 4 vCPUs (AMD EPYC).", "PBEsol+U single point with band energies, 3 runs (14 atoms, 7×7×7 k-mesh, spin-polarised): from 12 s (bands at 9 k-points) to 14 s (bands at 32 k-points) on 4 vCPUs (AMD EPYC), summing to 39 s.", "PBEsol+U DFPT permittivity and Born charges with their ground state (14 atoms, 4×4×4 k-mesh, 4×4×4 k-mesh for the field's response in a reduced basis, 8×8×8 k-mesh for the sum of the electric susceptibility, spin-polarised): 2.0 min on 4 vCPUs (AMD EPYC).", "phono3py and FourPhonon, phonon Boltzmann transport with three-phonon scattering and randomly sampled four-phonon processes, after a fit of force constants to given forces (14 atoms, 729 three-phonon q-points): 2.2 min on 16 vCPUs (AMD EPYC).", "Together these used 4.7 vCPU-hours."]}}